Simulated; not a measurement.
{"formula": "Ba10Ag4Au", "space_group": "R-3m", "property": "orbital make-up of the electronic states", "method": {"name": "r²SCAN, with Löwdin's projections of the states", "program": "our DFT code", "known_error": "In our tests on 61 crystals, our DFT code and VASP agreed within 0.05 eV on a centre and 1 point on a share nine times in ten, but another choice of orbitals often changes a share by 10 to 60% of itself, and typically moves a centre by 0.1 eV, or by 0.3 for an early metal's d and 0.7 for a metal's p."}, "notes": ["Our DFT code projects the states on free atoms' orbitals, made orthogonal by Löwdin's method, and our own script averages over energy, so counts and shares are approximate.", "The values leave out spin–orbit coupling."], "caution": "Some of these results are doubtful; see the notes after them.", "values": {"filled_shells": null, "shares_at_the_fermi_level_percent": null}, "structure": {"cell": {"a": 5.705, "c": 70.502}, "sites": [["Ba", "6c", 0, 0, 0.0478], ["Ba", "6c", 0, 0, 0.1499], ["Ba", "6c", 0, 0, 0.251], ["Ba", "6c", 0, 0, 0.3485], ["Ba", "6c", 0, 0, 0.4494], ["Ag", "6c", 0, 0, 0.2004], ["Ag", "6c", 0, 0, 0.3987], ["Au", "3a", 0, 0, 0]], "relaxed_in": "r²SCAN", "starting_structure": "a calculated one from the Alexandria database"}, "ground_state": {"method": "r²SCAN", "program": "our DFT code", "energy_above_hull_meV_per_atom": 58, "magnetic_order": "ferromagnetic"}, "notes_on_the_results": {"notes": ["A run for this analysis departs from the ground state's: a moment differs by 1.26 μB. So one of the two isn't converged, or they are in different states. For that reason its figures, which follow, don't count as the crystal's values. Filled states per atom, of the shells that this analysis covers, with their centre, and in brackets their mean energies around the 10% and the 90% mark: Ba 5p, 6.0 electrons at −14.78 eV (−15.06 to −14.48); Ag 4d, 9.9 electrons at −5.08 eV (−5.13 to −5.04); Au 5d, 9.8 electrons at −4.77 eV (−4.83 to −4.70). Energies are from the Fermi level, and states are counted down to −12 eV, or −17 for Ba 5p. A shell may have gaps between its marks, and a little weight in a distant band can pull either one far out.", "A run for this analysis departs from the ground state's: a moment differs by 1.26 μB. So one of the two isn't converged, or they are in different states. For that reason its figures, which follow, don't count as the crystal's values. States at the Fermi level, per eV and per atom of each element: Ba 5d 1.255, Ag 4d 0.021 and Au 5d 0.035. So the states there are 75% Ba 5d, 1% Ag 4d and 25% in other orbitals. The d shell of Ba is wide enough to take in part of its neighbours' states, so its share can be too high. All the states, of both spins, per eV and atom: 1.120 at the Fermi level. Below it they average 0.843 over 0.3 eV and 0.668 over 1.5 eV, and above it 1.459 and 1.405. Within 1.5 eV of the Fermi level, and averaged over about 0.1 eV, that density is highest (1.87) at +0.85 eV, and stays above half of that from −0.08 to +1.43 eV. Unaveraged, it is under 0.002, as in a gap or a very light band, from about −2.63 to −1.48 eV.", "The remaining notes are on the crystal's structure and ground state.", "DFT often gives a metal weak moments that the real one lacks, so this one's may not be real."]}, "run_times": {"this_property": ["Our DFT code, r²SCAN single point with density of states, 4 runs (15 atoms, 13×13×13 k-mesh for the density of states, spin-polarised): from 6.5 min to 20 min (both of those: 11×11×11 k-mesh) on 16 vCPUs, summing to 51 min.", "Of these, the runs added for the analysis of the shells (methods run: r²SCAN) used 5.7 vCPU-hours.", "Of these, the runs added for the analysis of the Fermi level (methods run: r²SCAN) used 8.0 vCPU-hours.", "A calculation may also rest on runs that weren't added for it."]}}